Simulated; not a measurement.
{"material": "amorphous SiO₂/largely crystalline HfO₂ with an oxide layer of Sc, at 10.9×10¹⁴ cations/cm²", "family": "thinner and thicker dipole layers between amorphous silica and largely crystalline hafnia", "design": {"dopant": "Sc", "codopant": null, "share": 50, "cations": 12}, "added_cations_1e14_per_cm2": {"Sc": 10.88}, "method": "Learned potentials made this structure. NEP89 quenched the two films, and PET-MAD relaxed them, and then, with every mass set to 25 u, melted the middle of the stack at 5000 K, held it at 3200 K for 4.5 ps, cooled it to 1400 K in 9 ps and then to 100 K, and relaxed it. r²SCAN at 500 eV (PAW, Γ point, dipole correction) then relaxed it for up to 12 steps, towards 0.12 eV/Å. Atoms tagged 0 stayed where the potentials put them, and those tagged 2 moved as one body. The undoped stacks' and crystalline oxides' values were calculated beforehand in the DFT code, with the same PAW files. A threshold shift is the vacuum step of a blank, which is the same stack with a layer of HfO₂, less this stack's. The blank's layer has as many cations as this one. What HSE06 adds to the blank is taken from a blank with eight. No cell was tested for whether bonds still join the silica to the hafnia.", "check_against_measurements": "At this dose the method failed its check. With La, Al and Y, mean shifts from the blank were 0.37 V off, where predicting no shift gives 0.29, though the three came out in the measured order. From the stack with no layer, which wasn't the check's zero, they were 0.20 V off. The measured values were interpolated or scaled from other doses, and the other elements and quantities are unchecked at this one. Measured with Sc alone, in other stacks: −0.05 V for a whole film of its oxide, with fixed charge taken out (Adachi et al., ECS Transactions 11(4), 157, 2007).", "limits": "There is no silicon channel, gate metal or fixed charge, and the layer was put at the interface by hand. The potentials have no explicit long-range electrostatics. PET-MAD's energies favour large dipoles more than r²SCAN's do, so it probably exaggerates differences between layers. The slab's free faces can set its gap. The melt's height is fixed by an assumed volume for each oxide, which the added thickness mostly repeats.", "note": "This is one small glass. Its step scatters from glass to glass by 0.6 to 1.2 V, depending on the layer, so only the mean of many is a prediction. A state's shares are as the DFT code divides it among the atoms, and another division would give other shares.", "zero_of_the_shifts": "The blank only adds HfO₂ to HfO₂, which should shift nothing, yet its vacuum step lies 0.41 ± 0.05 V from that of the stack with no layer, for an unknown cause. So the zero of these shifts is unsure by about that much, and those from the blank were mostly more negative than the measured ones. This layer's mean shift is negative from the blank and positive from the stack with no layer, so the calculation doesn't show which way it moves a threshold.", "threshold_shift_of_all_cells_V": {"mean": -0.152, "standard_error": 0.078, "cells": 127, "mean_from_the_stack_with_no_layer": 0.263}, "r2SCAN": {"vacuum_step_hafnia_less_silica_eV": -1.673, "slab_gap_eV": 3.843, "highest_filled_state_shares": {"O": 0.95, "Si": 0.03, "Hf": 0.0, "Sc": 0.02}, "lowest_empty_state_shares": {"O": 0.39, "Si": 0.0, "Hf": 0.59, "Sc": 0.02}, "threshold_shift_V": 0.202, "largest_force_left_eV_per_angstrom": 0.04, "dopants": {"Sc": {"effective_coordination_number": 4.58, "oxygen_bond_angstrom": 2.06, "share_of_its_oxygens_on_Si": 0.46, "share_of_its_oxygens_on_Hf": 0.51}}, "Si_O_Si_bridges": 39, "oxygens_on_one_Si": 18, "O_O_bonds": 0}, "structure_from_the_learned_potentials": {"cell_angstrom": [10.5, 10.5, 29.0], "elements": "O O O O O Si Si O Si Si Si O Si Si O O O Si O Si Si O O Si Si Si O O O O O Si O O O O O O O O Si O O O Si O O O O O O O O Si O O O Si Si O Si Si Si O Si O Si O O O O O Hf O O O Hf O Hf O O O O O O O Hf O O O Hf Hf O O O O Hf O O O O O O Hf Hf O Hf O Hf O O Hf O O Hf Hf O O Hf O Hf O Hf O Hf O Hf O O Hf O Hf O O Hf O O O O O O O Hf Hf O Sc O O Sc Sc Sc O O O O O Sc O O Sc Sc O O O O Sc Sc Sc O Sc O Sc O O", "tags": "101011000000111100101101001100010011001110100001010111001011010010110110211222221212112212212221212111111112222111222112211211122212121221211211111111111111111111111111111111", "positions_angstrom": [[9.555, 2.567, 12.209], [6.463, 9.793, 5.065], [7.645, 7.722, 12.053], [7.145, 3.904, 5.446], [6.11, 2.772, 16.141], [9.339, 0.78, 8.806], [5.062, 9.721, 5.903], [4.737, 3.018, 5.989], [2.286, 0.317, 5.982], [1.471, 7.931, 7.251], [6.609, 5.971, 8.338], [3.157, 4.156, 7.719], [5.721, 3.434, 12.136], [9.136, 5.522, 14.018], [1.166, 8.161, 8.884], [5.022, 4.82, 12.642], [5.326, 6.929, 7.963], [5.747, 4.28, 6.18], [2.342, 9.996, 15.382], [3.699, 2.698, 7.178], [0.58, 8.958, 10.178], [4.529, 2.897, 11.093], [3.79, 0.089, 5.346], [5.542, 1.871, 14.888], [8.681, 3.822, 6.014], [6.807, 9.943, 8.332], [8.126, 5.575, 15.3], [1.779, 9.761, 10.992], [4.597, 8.189, 5.793], [6.177, 4.528, 7.731], [0.676, 4.201, 8.358], [3.909, 1.909, 9.902], [8.748, 3.639, 7.633], [8.982, 10.395, 5.126], [6.221, 0.395, 14.81], [6.664, 6.011, 9.916], [1.889, 9.407, 6.694], [8.011, 6.479, 7.617], [9.91, 2.141, 9.521], [7.723, 0.77, 8.76], [2.157, 4.11, 9.026], [4.516, 2.015, 8.397], [1.078, 8.628, 13.687], [9.978, 0.842, 7.342], [9.97, 1.032, 5.726], [5.452, 10.163, 7.442], [8.366, 7.775, 5.303], [2.367, 2.559, 9.766], [2.732, 6.909, 6.999], [10.196, 8.136, 11.264], [0.962, 0.732, 5.118], [0.744, 0.862, 13.676], [3.95, 0.407, 10.4], [0.905, 9.976, 14.552], [9.45, 2.54, 5.366], [2.49, 1.681, 6.856], [8.421, 4.836, 12.777], [7.912, 9.303, 5.644], [9.073, 8.235, 12.483], [6.585, 9.115, 9.643], [9.066, 6.73, 6.358], [8.614, 3.738, 11.6], [4.341, 6.862, 6.654], [4.889, 5.607, 5.749], [3.443, 9.651, 11.367], [9.337, 5.275, 5.676], [9.741, 3.666, 8.907], [8.96, 9.626, 13.294], [0.046, 7.358, 6.688], [2.448, 5.112, 10.218], [9.234, 4.423, 10.246], [7.828, 9.237, 7.278], [9.695, 9.496, 22.395], [3.96, 1.722, 15.097], [4.256, 4.151, 18.285], [0.308, 0.746, 22.116], [7.027, 7.745, 23.486], [5.875, 2.496, 23.925], [4.436, 2.494, 22.406], [3.067, 9.487, 23.868], [9.422, 9.51, 20.313], [0.623, 5.996, 23.931], [5.734, 7.743, 14.263], [5.876, 5.999, 23.925], [6.843, 4.272, 18.082], [9.511, 2.68, 20.156], [7.028, 4.246, 23.491], [3.066, 5.99, 23.879], [4.247, 9.456, 20.214], [0.309, 4.244, 22.119], [9.693, 2.496, 22.398], [3.002, 7.896, 19.913], [3.03, 0.744, 21.92], [5.556, 4.244, 22.11], [3.067, 2.486, 23.884], [5.434, 5.899, 16.208], [9.694, 5.996, 22.394], [4.194, 1.146, 18.082], [0.624, 2.493, 23.935], [7.583, 9.16, 16.158], [6.965, 2.544, 20.003], [9.864, 0.801, 18.439], [3.927, 7.389, 18.144], [5.647, 2.532, 18.436], [0.248, 9.441, 18.788], [2.666, 5.653, 13.483], [5.405, 5.935, 18.302], [5.557, 7.742, 22.1], [4.438, 5.992, 22.405], [3.033, 7.732, 21.92], [8.314, 2.499, 23.863], [2.722, 8.344, 16.811], [3.207, 7.54, 15.031], [1.452, 7.654, 18.658], [1.776, 7.741, 23.505], [1.774, 4.241, 23.511], [8.283, 4.246, 21.906], [1.308, 4.621, 18.809], [7.983, 7.742, 19.692], [8.283, 0.75, 21.906], [7.024, 0.746, 23.489], [1.648, 9.586, 20.284], [3.042, 0.598, 19.762], [8.315, 9.496, 23.856], [2.965, 4.06, 19.797], [4.251, 2.431, 20.274], [8.174, 0.818, 19.712], [3.031, 4.233, 21.927], [0.625, 9.493, 23.932], [4.44, 9.492, 22.397], [3.691, 10.097, 12.885], [1.776, 0.742, 23.507], [6.699, 7.524, 17.911], [0.311, 7.746, 22.111], [8.127, 4.332, 19.764], [5.876, 9.496, 23.919], [8.315, 6.0, 23.858], [10.272, 10.004, 15.708], [8.286, 7.744, 21.904], [4.16, 8.26, 11.075], [3.908, 5.961, 20.229], [5.554, 0.746, 22.104], [0.243, 2.724, 18.349], [1.294, 6.787, 14.368], [2.098, 10.128, 17.932], [0.745, 1.634, 11.738], [4.529, 9.364, 16.569], [6.81, 6.005, 19.922], [0.306, 2.723, 14.589], [4.593, 9.474, 14.504], [8.432, 0.027, 14.981], [7.081, 3.309, 11.285], [1.817, 2.229, 19.498], [1.169, 2.405, 16.505], [1.689, 3.037, 12.619], [7.053, 9.558, 19.544], [0.117, 6.16, 18.165], [8.977, 2.365, 15.318], [9.642, 7.027, 13.613], [4.563, 6.147, 14.368], [6.109, 7.678, 10.824], [10.063, 10.157, 9.711], [9.434, 7.881, 18.279], [7.051, 1.062, 17.974], [0.054, 4.852, 14.464], [2.973, 4.407, 11.978], [7.895, 3.734, 16.313], [2.81, 1.11, 16.538], [1.068, 6.897, 16.333], [6.261, 9.684, 17.591], [9.36, 4.22, 17.886], [6.961, 7.29, 15.819], [9.442, 5.965, 20.123], [5.927, 2.565, 13.47]]}, "structure_after_r2SCAN": {"cell_angstrom": [10.5, 10.5, 29.0], "elements": "O O O O O Si Si O Si Si Si O Si Si O O O Si O Si Si O O Si Si Si O O O O O Si O O O O O O O O Si O O O Si O O O O O O O O Si O O O Si Si O Si Si Si O Si O Si O O O O O Hf O O O Hf O Hf O O O O O O O Hf O O O Hf Hf O O O O Hf O O O O O O Hf Hf O Hf O Hf O O Hf O O Hf Hf O O Hf O Hf O Hf O Hf O Hf O O Hf O Hf O O Hf O O O O O O O Hf Hf O Sc O O Sc Sc Sc O O O O O Sc O O Sc Sc O O O O Sc Sc Sc O Sc O Sc O O", "tags": "101011000000111100101101001100010011001110100001010111001011010010110110211222221212112212212221212111111112222111222112211211122212121221211211111111111111111111111111111111", "positions_angstrom": [[9.499, 2.632, 12.158], [6.463, 9.793, 5.065], [7.606, 7.735, 11.956], [7.145, 3.904, 5.446], [6.085, 2.813, 15.946], [9.307, 0.802, 8.786], [5.062, 9.721, 5.903], [4.737, 3.018, 5.989], [2.286, 0.317, 5.982], [1.471, 7.931, 7.251], [6.609, 5.971, 8.338], [3.157, 4.156, 7.719], [5.737, 3.541, 11.945], [9.084, 5.598, 13.845], [1.159, 8.165, 8.862], [5.014, 4.942, 12.343], [5.326, 6.929, 7.963], [5.747, 4.28, 6.18], [2.331, 10.081, 15.088], [3.699, 2.698, 7.178], [0.538, 8.971, 10.118], [4.51, 2.819, 11.069], [3.79, 0.089, 5.346], [5.552, 1.976, 14.645], [8.681, 3.822, 6.014], [6.807, 9.943, 8.332], [8.114, 5.667, 15.143], [1.718, 9.797, 10.912], [4.597, 8.189, 5.793], [6.177, 4.528, 7.731], [0.676, 4.201, 8.358], [3.878, 1.873, 9.866], [8.748, 3.639, 7.633], [8.982, 10.395, 5.126], [6.229, 0.512, 14.481], [6.662, 6.0, 9.912], [1.889, 9.407, 6.694], [8.011, 6.479, 7.617], [9.892, 2.161, 9.513], [7.697, 0.789, 8.75], [2.154, 4.117, 9.004], [4.516, 2.015, 8.397], [1.035, 8.662, 13.458], [9.978, 0.842, 7.342], [9.97, 1.032, 5.726], [5.452, 10.163, 7.442], [8.366, 7.775, 5.303], [2.349, 2.567, 9.75], [2.732, 6.909, 6.999], [10.144, 8.11, 11.145], [0.962, 0.732, 5.118], [0.609, 0.86, 13.468], [3.893, 0.335, 10.206], [0.86, 9.994, 14.34], [9.45, 2.54, 5.366], [2.49, 1.681, 6.856], [8.301, 4.903, 12.649], [7.912, 9.303, 5.644], [9.026, 8.279, 12.355], [6.552, 9.117, 9.637], [9.066, 6.73, 6.358], [8.57, 3.786, 11.507], [4.341, 6.862, 6.654], [4.889, 5.607, 5.749], [3.379, 9.66, 11.245], [9.337, 5.275, 5.676], [9.742, 3.691, 8.889], [8.919, 9.684, 13.129], [0.046, 7.358, 6.688], [2.439, 5.14, 10.174], [9.264, 4.487, 10.202], [7.828, 9.237, 7.278], [9.734, 9.574, 22.03], [3.964, 1.843, 14.779], [4.243, 4.218, 17.94], [0.347, 0.825, 21.751], [7.066, 7.824, 23.121], [5.914, 2.574, 23.56], [4.475, 2.573, 22.041], [3.106, 9.566, 23.503], [9.469, 9.578, 19.936], [0.662, 6.075, 23.566], [5.726, 7.806, 13.974], [5.915, 6.078, 23.56], [6.825, 4.362, 17.792], [9.556, 2.754, 19.82], [7.067, 4.325, 23.126], [3.105, 6.069, 23.514], [4.266, 9.529, 19.842], [0.348, 4.323, 21.754], [9.732, 2.575, 22.033], [2.986, 7.991, 19.558], [3.069, 0.823, 21.555], [5.595, 4.323, 21.744], [3.106, 2.565, 23.519], [5.416, 5.994, 15.928], [9.733, 6.075, 22.029], [4.232, 1.183, 17.735], [0.663, 2.572, 23.57], [7.503, 9.281, 15.925], [7.005, 2.624, 19.684], [9.868, 0.897, 18.081], [3.918, 7.475, 17.814], [5.649, 2.603, 18.137], [0.231, 9.522, 18.366], [2.649, 5.562, 13.364], [5.39, 6.01, 18.026], [5.596, 7.821, 21.735], [4.478, 6.071, 22.04], [3.072, 7.811, 21.555], [8.354, 2.578, 23.498], [2.727, 8.42, 16.471], [3.181, 7.613, 14.696], [1.432, 7.739, 18.311], [1.815, 7.82, 23.14], [1.813, 4.32, 23.146], [8.322, 4.324, 21.541], [1.303, 4.7, 18.481], [8.002, 7.813, 19.355], [8.322, 0.829, 21.541], [7.063, 0.825, 23.124], [1.652, 9.674, 19.911], [3.044, 0.662, 19.399], [8.354, 9.575, 23.491], [2.964, 4.131, 19.439], [4.275, 2.509, 19.919], [8.205, 0.896, 19.369], [3.07, 4.312, 21.562], [0.664, 9.572, 23.567], [4.479, 9.571, 22.032], [3.661, 10.242, 12.698], [1.815, 0.821, 23.142], [6.662, 7.614, 17.65], [0.35, 7.825, 21.746], [8.146, 4.41, 19.426], [5.915, 9.574, 23.554], [8.354, 6.078, 23.493], [10.285, 9.975, 15.561], [8.324, 7.822, 21.538], [4.062, 8.239, 11.027], [3.943, 6.037, 19.866], [5.593, 0.825, 21.739], [0.254, 2.809, 18.001], [1.277, 6.801, 14.104], [2.133, 10.205, 17.598], [0.649, 1.628, 11.547], [4.531, 9.41, 16.239], [6.836, 6.074, 19.625], [0.245, 2.775, 14.283], [4.668, 9.554, 14.214], [8.429, 0.133, 14.813], [7.071, 3.339, 11.068], [1.855, 2.305, 19.104], [1.16, 2.472, 16.17], [1.59, 3.008, 12.477], [7.075, 9.633, 19.282], [0.112, 6.238, 17.819], [8.927, 2.373, 15.113], [9.604, 7.092, 13.468], [4.54, 6.211, 14.107], [6.036, 7.656, 10.794], [10.023, 10.184, 9.692], [9.414, 7.949, 17.902], [7.05, 1.11, 17.682], [-0.002, 4.893, 14.212], [2.947, 4.328, 11.883], [7.872, 3.794, 16.053], [2.806, 1.204, 16.208], [1.068, 6.912, 16.034], [6.184, 9.763, 17.382], [9.349, 4.281, 17.562], [6.927, 7.4, 15.562], [9.474, 6.054, 19.774], [6.023, 2.827, 13.351]]}, "run_times": ["melt and quench of 2 cells with the learned potential PET-MAD, 64 runs (174 atoms): 2,165 to 7,647 s each on 4 vCPUs (AMD EPYC, Intel Xeon).", "r²SCAN relaxation, 128 runs (174 atoms): 92 to 1,336 s each on 16 vCPUs (AMD EPYC, Intel Xeon).", "HSE06 single point, 4 runs (174 atoms): 486 to 856 s each on 16 vCPUs (AMD EPYC, Intel Xeon)."]}